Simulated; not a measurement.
{"formula": "PbO", "space_group": "P4/nmm", "property": "the electronic and static permittivities, Born charges and optical vibrations at Γ", "method": {"name": "a repeat of the dielectric response, starting from the crystal as relaxed in r²SCAN+rVV10", "program": "VASP 6.6.1", "run_in": "r²SCAN+rVV10", "the_first_calculation_was_run_in": "r²SCAN+rVV10", "as_run": ["VASP calculated the response to a field from finite fields, and the vibrations at Γ from displacements in r²SCAN+rVV10, for the crystal as our DFT code relaxed it."], "by_quantity": ["birefringence: r²SCAN+rVV10, of the electrons alone, at long wavelengths; in size", "refractive index: r²SCAN+rVV10, of the electrons alone, at long wavelengths"], "the_first_calculation_in_general": "Perturbation theory gives the electronic permittivity and, except in most magnets, the Born charges. Where it can't take the ground state's functional, another stands in. Harmonic vibrations give the ions' part. Against measurements, r²SCAN's electronic permittivity was typically 5% off (HSE06's 2%), at worst 31% high or 66% low, and the top frequency 3%. Across 120 crystals, r²SCAN's static permittivity was typically 4% off below 20, and 21% above. Our DFT code gives the electrons' response and force constants. A repeat uses VASP. Our own scripts take slopes where runs give only forces or Berry phases, impose symmetry and sum rules, find the modes, and apply Gonze and Lee's formulas.", "caveats": ["VASP's response to a field is on a fixed k-mesh, and unlike our DFT code's has no test of its own error."]}, "notes": ["VASP calculated the response to a field from finite fields, and the vibrations at Γ from displacements in r²SCAN+rVV10, for the crystal as our DFT code relaxed it.", "VASP's response to a field is on a fixed k-mesh, and unlike our DFT code's has no test of its own error. We set its finite fields up to 2.5 times as strong as those from which VASP warns of tunnelling."], "structure": {"origin_choice": 2, "cell": {"a": 3.978, "c": 5.012}, "sites": [["Pb", "2c", 0.25, 0.25, 0.2363], ["O", "2a", 0.75, 0.25, 0]], "relaxed_in": "r²SCAN+rVV10", "starting_structure": "a measured one from the Crystallography Open Database"}, "values": {"electronic_permittivity": 6.11, "static_permittivity": 15.7, "refractive_index": 2.472, "birefringence": 0.109, "lowest_optical_vibration_at_Γ_in_cm⁻¹": 86, "highest_vibration_at_Γ_without_the_longitudinal_shift_in_cm⁻¹": 424, "highest_vibration_at_Γ_with_the_longitudinal_shift_in_cm⁻¹": 492}, "notes_on_the_results": {"notes": ["Electronic permittivity ε∞, with the ions held: 6.29 in the plane of a and b and 5.75 along c, with a mean of 6.11. Well below the gap and above the vibrations, the mean gives a refractive index of 2.472, and the birefringence is 0.109, with the lower index for a field along c.", "Born charges in e, as means over directions: Pb +2.92 (principal values +2.35, +3.21 and +3.21), O −2.92 (principal values −3.21, −3.21 and −2.35).", "Static permittivity, with the ions free and the cell held: 19.2 in the plane of a and b and 8.60 along c, with a mean of 15.7. Of the 9.56 that the ions add to the mean, 8.61 comes from the vibration at 258 cm⁻¹ (kinetic energy 93% O) and 0.95 from that at 403 cm⁻¹ (93% O). The polar vibrations' mean frequency, weighted by what each adds and taken over inverse squares, is 266 cm⁻¹.", "Optical vibrations at Γ, without the longitudinal shift, in cm⁻¹: 86 (×2), 152, 258* (×2), 353, 403*, 424 (×2). Those marked * are infrared-active. The lowest one's kinetic energy is 100% Pb, and the highest one's 100% O. With the field that a long polar wave brings, the highest frequency in any direction is 492 cm⁻¹, and that vibration's kinetic energy is 93% O."]}, "run_times": {"this_calculation": ["VASP, r²SCAN+rVV10 finite-field permittivity and Born charges with their ground state (4 atoms, 384 k-points): 20 min on 16 vCPUs (AMD EPYC).", "VASP, r²SCAN+rVV10 forces in one displaced cell for Γ phonons, 8 runs (4 atoms, 192 k-points): 37 to 72 s each on 16 vCPUs (AMD EPYC), summing to 7.2 min.", "Together these used 7.2 vCPU-hours."]}}